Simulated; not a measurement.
{"formula": "CsK2CrF6", "space_group": "P2_1/c", "property": "Bader charges", "method": {"name": "r²SCAN+U (U = 1 eV on Cr), with Bader's analysis of the density", "program": "our DFT code", "known_error": "In our tests on over 100 crystals, our DFT code's and VASP's mean charges of an element differed by 0.01 e in the median, and by about 0.3 e at most, in perchlorates, where our DFT code's match a calculation with all the electrons."}, "notes": ["A Bader charge is not an oxidation state: in a salt it's usually smaller, and in an alloy it also counts how the atoms share the space.", "Our own script averages the atoms' charges, and gives any maximum of the density on a bond between two like atoms of a non-metal or metalloid to those atoms.", "The remaining notes are on the crystal's structure and ground state.", "In our tests on five chlorides and bromides, the gap in r²SCAN with a U was up to 1.5 eV too narrow. We have tested no fluoride, whose gap may be several eV too narrow.", "r²SCAN+U can choose the wrong magnetic order, or give one to a crystal that really has none."], "caution": "The crystal's structure or ground state is in some doubt; see the notes after the results.", "structure": {"cell": {"a": 6.171, "b": 6.755, "c": 10.556, "beta": 124.49}, "sites": [["Cs", "2a", 0, 0, 0], ["K", "4e", 0.2199, 0.025, 0.7277], ["Cr", "2d", 0.5, 0, 0.5], ["F", "4e", 0.2213, 0.1483, 0.4841], ["F", "4e", 0.2462, 0.7041, 0.8761], ["F", "4e", 0.4376, 0.1271, 0.3188]], "relaxed_in": "r²SCAN+U (U = 1 eV on Cr)", "starting_structure": "a calculated one from the Alexandria database"}, "values": {"mean_charges_e": {"Cs": 0.93, "K": 0.9, "Cr": 2.05, "F": -0.79}, "mean_basin_volumes_Å3": {"Cs": 35.6, "K": 19.6, "Cr": 7.5, "F": 16.2}}, "ground_state": {"method": "r²SCAN+U", "program": "our DFT code", "energy_above_hull_meV_per_atom": 48, "magnetic_order": "ferromagnetic", "kind_of_order_is_decided_in_this_method": false}, "notes_on_the_results": {"notes": ["The remaining notes are on the crystal's structure and ground state.", "The magnetic order is undecided, since the lowest states are too close to rank with confidence."]}, "run_times": {"this_property": ["Our DFT code, r²SCAN+U single point with Bader charges (20 atoms, 120 k-points, spin-polarised): 46 s on 16 vCPUs (Intel Xeon)."]}}